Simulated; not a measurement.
{"series": "Responses to fields and strains: HfO2 with n Lu on cation sites and n Ta on cation sites, in a cell of 32 formula units, stress-free", "what_changes": "the number n", "about": "These values are gathered from the members' own records, and the series may have further members that aren't given here. A pair of members is compared in the methods that have both. The methods disagree on it if two put it in opposite orders, each by more than any stated margin, and it's otherwise too close to tell if one is within that margin. Signs are counted likewise. A percentage is null where the mean size is within the margin. Agreement between methods doesn't show that they're right.", "quantities": [{"quantity": "the polar phase's mean static permittivity", "methods_and_checks": ["DFT, for one domain at 0 K, from structures that the learned potential PET-MAD proposed. Each functional has its own relaxations. Against measurements, the static permittivity of stress-free cells in r²SCAN+rVV10 had errors of −31 to +145% (8 values) in HfO2 and its alloys and −11 to +27% (6 values) in ZrO2 and its alloys."], "members": [{"member": "n = 0 (Hf32O64)", "r²SCAN+rVV10": 20.9, "r²SCAN": 21.6, "PBEsol": 22.3, "LDA": 21.1, "HSE06": 20.8}, {"member": "n = 1 (Hf30LuTaO64)", "r²SCAN+rVV10": 21.2, "r²SCAN": 21.9, "PBEsol": 22.5, "LDA": 21.3, "HSE06": 21.1}, {"member": "n = 2 (Hf28Lu2Ta2O64)", "r²SCAN+rVV10": 21.4, "r²SCAN": 22.1, "PBEsol": 22.7, "LDA": 21.5, "HSE06": 21.3}, {"member": "n = 4 (Hf24Lu4Ta4O64)", "r²SCAN+rVV10": 21.9, "r²SCAN": 22.7, "PBEsol": 23.3, "LDA": 21.9, "HSE06": 22.0}], "agreement": {"margin": 0.2, "all methods": {"on_each_member's_sign": {"agree": 4, "disagree": 0}, "on_each_pair's_order": {"agree": 4, "disagree": 0, "too_close_to_tell": 2}}, "r²SCAN against r²SCAN+rVV10": {"on_each_member's_sign": {"agree": 4, "disagree": 0}, "on_each_pair's_order": {"agree": 5, "disagree": 0, "too_close_to_tell": 1}, "mean_difference": 0.725, "mean_absolute_difference_as_percent_of_the_mean_size": 3.4, "mean_absolute_difference_in_changes_between_members_as_percent_of_their_mean_size": 9.4}, "PBEsol against r²SCAN+rVV10": {"on_each_member's_sign": {"agree": 4, "disagree": 0}, "on_each_pair's_order": {"agree": 4, "disagree": 0, "too_close_to_tell": 2}, "mean_difference": 1.35, "mean_absolute_difference_as_percent_of_the_mean_size": 6.3, "mean_absolute_difference_in_changes_between_members_as_percent_of_their_mean_size": 12.5}, "LDA against r²SCAN+rVV10": {"on_each_member's_sign": {"agree": 4, "disagree": 0}, "on_each_pair's_order": {"agree": 4, "disagree": 0, "too_close_to_tell": 2}, "mean_difference": 0.1, "mean_absolute_difference_as_percent_of_the_mean_size": 0.5, "mean_absolute_difference_in_changes_between_members_as_percent_of_their_mean_size": 18.8}, "HSE06 against r²SCAN+rVV10": {"on_each_member's_sign": {"agree": 4, "disagree": 0}, "on_each_pair's_order": {"agree": 5, "disagree": 0, "too_close_to_tell": 1}, "mean_difference": -0.05, "mean_absolute_difference_as_percent_of_the_mean_size": 0.5, "mean_absolute_difference_in_changes_between_members_as_percent_of_their_mean_size": 18.7}}}, {"quantity": "the polar phase's e33, in C/m²", "methods_and_checks": ["DFT, for one domain at 0 K, from structures that the learned potential PET-MAD proposed. Each functional has its own relaxations. Signs are for an axis along the polarisation, as counted from the fluorite structure. This quantity wasn't checked against measurements in HfO2 or ZrO2."], "members": [{"member": "n = 0 (Hf32O64)", "r²SCAN+rVV10": -1.4, "r²SCAN": -1.27, "PBEsol": -1.34, "LDA": -1.47, "HSE06": -1.3}, {"member": "n = 1 (Hf30LuTaO64)", "r²SCAN+rVV10": -1.4, "r²SCAN": -1.28, "PBEsol": -1.33, "LDA": -1.46, "HSE06": -1.3}, {"member": "n = 2 (Hf28Lu2Ta2O64)", "r²SCAN+rVV10": -1.39, "r²SCAN": -1.27, "PBEsol": -1.32, "LDA": -1.45, "HSE06": -1.29}, {"member": "n = 4 (Hf24Lu4Ta4O64)", "r²SCAN+rVV10": -1.42, "r²SCAN": -1.32, "PBEsol": -1.34, "LDA": -1.47, "HSE06": -1.36}], "agreement": {"margin": 0.015, "all methods": {"on_each_member's_sign": {"agree": 4, "disagree": 0}, "on_each_pair's_order": {"agree": 1, "disagree": 0, "too_close_to_tell": 5}}, "r²SCAN against r²SCAN+rVV10": {"on_each_member's_sign": {"agree": 4, "disagree": 0}, "on_each_pair's_order": {"agree": 3, "disagree": 0, "too_close_to_tell": 3}, "mean_difference": 0.117, "mean_absolute_difference_as_percent_of_the_mean_size": 8.4, "mean_absolute_difference_in_changes_between_members_as_percent_of_their_mean_size": 100.0}, "PBEsol against r²SCAN+rVV10": {"on_each_member's_sign": {"agree": 4, "disagree": 0}, "on_each_pair's_order": {"agree": 1, "disagree": 0, "too_close_to_tell": 5}, "mean_difference": 0.07, "mean_absolute_difference_as_percent_of_the_mean_size": 5.0, "mean_absolute_difference_in_changes_between_members_as_percent_of_their_mean_size": 66.7}, "LDA against r²SCAN+rVV10": {"on_each_member's_sign": {"agree": 4, "disagree": 0}, "on_each_pair's_order": {"agree": 1, "disagree": 0, "too_close_to_tell": 5}, "mean_difference": -0.06, "mean_absolute_difference_as_percent_of_the_mean_size": 4.3, "mean_absolute_difference_in_changes_between_members_as_percent_of_their_mean_size": 66.7}, "HSE06 against r²SCAN+rVV10": {"on_each_member's_sign": {"agree": 4, "disagree": 0}, "on_each_pair's_order": {"agree": 3, "disagree": 0, "too_close_to_tell": 3}, "mean_difference": 0.09, "mean_absolute_difference_as_percent_of_the_mean_size": 6.4, "mean_absolute_difference_in_changes_between_members_as_percent_of_their_mean_size": 133.3}}}, {"quantity": "the polar phase's d33 with its plane clamped, in pm/V", "methods_and_checks": ["DFT, for one domain at 0 K, from structures that the learned potential PET-MAD proposed. Each functional has its own relaxations. Signs are for an axis along the polarisation, as counted from the fluorite structure. This quantity wasn't checked against measurements in HfO2 or ZrO2."], "members": [{"member": "n = 0 (Hf32O64)", "r²SCAN+rVV10": -3.42, "r²SCAN": -3.1, "PBEsol": -3.42, "LDA": -3.64, "HSE06": -3.11}, {"member": "n = 1 (Hf30LuTaO64)", "r²SCAN+rVV10": -3.47, "r²SCAN": -3.16, "PBEsol": -3.45, "LDA": -3.66, "HSE06": -3.18}, {"member": "n = 2 (Hf28Lu2Ta2O64)", "r²SCAN+rVV10": -3.48, "r²SCAN": -3.17, "PBEsol": -3.46, "LDA": -3.67, "HSE06": -3.17}, {"member": "n = 4 (Hf24Lu4Ta4O64)", "r²SCAN+rVV10": -3.67, "r²SCAN": -3.41, "PBEsol": -3.61, "LDA": -3.81, "HSE06": -3.45}], "agreement": {"margin": 0.05, "all methods": {"on_each_member's_sign": {"agree": 4, "disagree": 0}, "on_each_pair's_order": {"agree": 3, "disagree": 0, "too_close_to_tell": 3}}, "r²SCAN against r²SCAN+rVV10": {"on_each_member's_sign": {"agree": 4, "disagree": 0}, "on_each_pair's_order": {"agree": 4, "disagree": 0, "too_close_to_tell": 2}, "mean_difference": 0.3, "mean_absolute_difference_as_percent_of_the_mean_size": 8.5, "mean_absolute_difference_in_changes_between_members_as_percent_of_their_mean_size": 23.7}, "PBEsol against r²SCAN+rVV10": {"on_each_member's_sign": {"agree": 4, "disagree": 0}, "on_each_pair's_order": {"agree": 3, "disagree": 0, "too_close_to_tell": 3}, "mean_difference": 0.025, "mean_absolute_difference_as_percent_of_the_mean_size": 0.7, "mean_absolute_difference_in_changes_between_members_as_percent_of_their_mean_size": 23.7}, "LDA against r²SCAN+rVV10": {"on_each_member's_sign": {"agree": 4, "disagree": 0}, "on_each_pair's_order": {"agree": 3, "disagree": 0, "too_close_to_tell": 3}, "mean_difference": -0.185, "mean_absolute_difference_as_percent_of_the_mean_size": 5.3, "mean_absolute_difference_in_changes_between_members_as_percent_of_their_mean_size": 31.6}, "HSE06 against r²SCAN+rVV10": {"on_each_member's_sign": {"agree": 4, "disagree": 0}, "on_each_pair's_order": {"agree": 4, "disagree": 0, "too_close_to_tell": 2}, "mean_difference": 0.282, "mean_absolute_difference_as_percent_of_the_mean_size": 8.0, "mean_absolute_difference_in_changes_between_members_as_percent_of_their_mean_size": 38.2}}}, {"quantity": "the tetragonal phase's mean static permittivity", "methods_and_checks": ["DFT, for one domain at 0 K, from structures that the learned potential PET-MAD proposed. Each functional has its own relaxations. Against measurements, the static permittivity of stress-free cells in r²SCAN+rVV10 had errors of −31 to +145% (8 values) in HfO2 and its alloys and −11 to +27% (6 values) in ZrO2 and its alloys."], "members": [{"member": "n = 0 (Hf32O64)", "r²SCAN+rVV10": 79.6, "r²SCAN": 122.1, "PBEsol": 85.4, "LDA": 56.2, "HSE06": 81.3}, {"member": "n = 1 (Hf30LuTaO64)", "note": "In r²SCAN and HSE06 the tetragonal cell has distorted with the cell's own period, and only 23% of the Hf and Zr that could have eight bonds keep them. That can halve its permittivity. The other methods are in a less distorted form. In r²SCAN+rVV10 the tetragonal cell would deform if it were wholly free, so its permittivity is only that of a held cell. The other methods weren't tested for that.", "PBEsol": 90.0, "LDA": 62.7, "HSE06": 32.0}, {"member": "n = 2 (Hf28Lu2Ta2O64)", "note": "In r²SCAN+rVV10, r²SCAN, PBEsol and HSE06 the tetragonal cell has distorted with the cell's own period, and only 43 to 68% of the Hf and Zr that could have eight bonds keep them. That can halve its permittivity. The other methods are in a less distorted form.", "r²SCAN+rVV10": 44.5, "r²SCAN": 67.0, "PBEsol": 48.1, "LDA": 55.0, "HSE06": 41.2}, {"member": "n = 4 (Hf24Lu4Ta4O64)", "note": "In r²SCAN+rVV10, r²SCAN, PBEsol and HSE06 the tetragonal cell has distorted with the cell's own period, and only 75 to 79% of the Hf and Zr that could have eight bonds keep them. That can halve its permittivity.", "r²SCAN+rVV10": 40.5, "r²SCAN": 53.8, "PBEsol": 43.1, "LDA": 36.6, "HSE06": 46.1}]}, {"quantity": "the monoclinic phase's mean static permittivity", "methods_and_checks": ["DFT, for one domain at 0 K, from structures that the learned potential PET-MAD proposed. Each functional has its own relaxations. Against measurements, the static permittivity of stress-free cells in r²SCAN+rVV10 had errors of −31 to +145% (8 values) in HfO2 and its alloys and −11 to +27% (6 values) in ZrO2 and its alloys."], "members": [{"member": "n = 0 (Hf32O64)", "r²SCAN+rVV10": 17.3, "r²SCAN": 17.6, "PBEsol": 18.2, "LDA": 17.5, "HSE06": 17.0}, {"member": "n = 1 (Hf30LuTaO64)", "r²SCAN+rVV10": 17.5, "r²SCAN": 17.9, "PBEsol": 18.4, "LDA": 17.6, "HSE06": 17.2}, {"member": "n = 2 (Hf28Lu2Ta2O64)", "r²SCAN+rVV10": 17.7, "r²SCAN": 18.1, "PBEsol": 18.7, "LDA": 17.8, "HSE06": 17.5}, {"member": "n = 4 (Hf24Lu4Ta4O64)", "r²SCAN+rVV10": 18.1, "r²SCAN": 18.5, "PBEsol": 19.1, "LDA": 18.2, "HSE06": 17.8}], "agreement": {"margin": 0.2, "all methods": {"on_each_member's_sign": {"agree": 4, "disagree": 0}, "on_each_pair's_order": {"agree": 4, "disagree": 0, "too_close_to_tell": 2}}, "r²SCAN against r²SCAN+rVV10": {"on_each_member's_sign": {"agree": 4, "disagree": 0}, "on_each_pair's_order": {"agree": 4, "disagree": 0, "too_close_to_tell": 2}, "mean_difference": 0.375, "mean_absolute_difference_as_percent_of_the_mean_size": 2.1, "mean_absolute_difference_in_changes_between_members_as_percent_of_their_mean_size": 11.5}, "PBEsol against r²SCAN+rVV10": {"on_each_member's_sign": {"agree": 4, "disagree": 0}, "on_each_pair's_order": {"agree": 4, "disagree": 0, "too_close_to_tell": 2}, "mean_difference": 0.95, "mean_absolute_difference_as_percent_of_the_mean_size": 5.4, "mean_absolute_difference_in_changes_between_members_as_percent_of_their_mean_size": 15.4}, "LDA against r²SCAN+rVV10": {"on_each_member's_sign": {"agree": 4, "disagree": 0}, "on_each_pair's_order": {"agree": 4, "disagree": 0, "too_close_to_tell": 2}, "mean_difference": 0.125, "mean_absolute_difference_as_percent_of_the_mean_size": 0.7, "mean_absolute_difference_in_changes_between_members_as_percent_of_their_mean_size": 11.5}, "HSE06 against r²SCAN+rVV10": {"on_each_member's_sign": {"agree": 4, "disagree": 0}, "on_each_pair's_order": {"agree": 4, "disagree": 0, "too_close_to_tell": 2}, "mean_difference": -0.275, "mean_absolute_difference_as_percent_of_the_mean_size": 1.6, "mean_absolute_difference_in_changes_between_members_as_percent_of_their_mean_size": 11.5}}}]}